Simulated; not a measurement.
{"formula": "BaScZn10", "space_group": "Pmmm", "property": "Bader charges", "method": {"name": "r²SCAN, with Bader's analysis of the density", "program": "our DFT code", "known_error": "In our tests on over 100 crystals, our DFT code's and VASP's mean charges of an element differed by 0.01 e in the median, and by about 0.3 e at most, in perchlorates, where our DFT code's match a calculation with all the electrons."}, "notes": ["Sites are numbered by element in the order of the structure's list, and are given only where an element's atoms differ by 0.05 e or more.", "A Bader charge is not an oxidation state: in a salt it's usually smaller, and in an alloy it also counts how the atoms share the space.", "Our own script averages the atoms' charges, and gives any maximum of the density on a bond between two like atoms of a non-metal or metalloid to those atoms.", "Electrons between the atoms, as in an electride, count as an atom's unless the density has a maximum there."], "structure": {"cell": {"a": 4.166, "b": 5.436, "c": 9.312}, "sites": [["Ba", "1a", 0, 0, 0], ["Sc", "1g", 0, 0.5, 0.5], ["Zn", "1d", 0.5, 0, 0.5], ["Zn", "1f", 0.5, 0.5, 0], ["Zn", "2q", 0, 0, 0.349], ["Zn", "2r", 0, 0.5, 0.1882], ["Zn", "4v", 0.5, 0.2652, 0.2742]], "relaxed_in": "r²SCAN", "starting_structure": "a calculated one from the Alexandria database"}, "values": {"mean_charges_e": {"Ba": 1.1, "Sc": 1.53, "Zn": -0.26}, "charges_of_unlike_sites_e": {"Zn1": -0.23, "Zn2": -0.3, "Zn3": -0.22, "Zn4": -0.23, "Zn5": -0.3}, "mean_basin_volumes_Å3": {"Ba": 25.5, "Sc": 13.2, "Zn": 17.2}}, "ground_state": {"method": "r²SCAN", "program": "our DFT code", "energy_above_hull_meV_per_atom": 79, "magnetic_order": "none"}, "run_times": {"this_property": ["Our DFT code, r²SCAN single point with Bader charges (12 atoms, 432 k-points): 10 s on 16 vCPUs (AMD EPYC)."]}}